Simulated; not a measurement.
{"formula": "BaTe2", "space_group": "Pnma", "property": "Seebeck coefficient against doping and temperature", "of": {"carriers": "holes"}, "method": {"name": "Boltzmann equation at a constant relaxation time, on r²SCAN's bands with spin–orbit coupling and without rVV10", "program": "The DFT code and BoltzTraP2 26.3.1", "known_error": "In our tests on 18 doped crystals with gaps under 1 eV in r²SCAN, it missed 76 measured coefficients by 24 μV/K in the median, and nine in ten by under 100. Our checks add no k-points between the lines that a note describes, so a value can occasionally be off by several times what they show, above all where many bands cross near an edge, as in a supercell."}, "notes": ["The undoped values hang on the gap, and the coefficient above all on the assumption that electrons and holes have the same relaxation time. At 300 K they hold only for a perfect crystal, since a real one's defects can outnumber so few carriers.", "Each mass is that of one parabolic band with as many holes and the same conductivity or Seebeck coefficient. Those are of the holes alone, and count the undoped crystal's own among them.", "The values without an axis are for grains of all orientations side by side.", "While one sign of carrier conducts, the coefficient depends on how the relaxation time changes with energy, and not on its length. The second set of values has scattering in proportion to the density of states, which in doped crystals missed measurements by more, nearly always falling short, and sometimes had the wrong sign.", "The highest power factor is sought among the dopings of 10¹⁷ to 10²¹ per cm³ that give the coefficient the carriers' own sign, and leave the Fermi level within 0.5 eV of the gap.", "Doping only moves the Fermi level in the static crystal's bands, which is crude at 10²¹ per cm³. Phonon drag and polarons are left out, and whether the crystal can be so doped or so heated isn't calculated.", "The remaining notes are on the crystal's structure and ground state.", "Without spin–orbit coupling, a narrow gap in r²SCAN+rVV10 of a compound of Sb, Te, Hg or Tl can be too wide as well as too narrow.", "With spin–orbit coupling a gap in r²SCAN+rVV10 is usually too narrow, so it needn't be nearer the real one than the gap without."], "caution": "Some of these results are doubtful; see the notes after them.", "structure": {"cell": {"a": 8.28, "b": 4.543, "c": 11.625}, "sites": [["Ba", "4c", 0.1851, 0.25, 0.1484], ["Te", "4c", 0.1018, 0.25, 0.455], ["Te", "4c", 0.1359, 0.25, 0.8416]], "relaxed_in": "r²SCAN+rVV10", "starting_structure": "a calculated one from the Alexandria database"}, "values": {"net_doping_per_cm3": [1e+18, 1e+19, 1e+20, 1e+21], "seebeck_coefficient_microvolt_per_K": {"300 K": [559, 362, 177, 40], "600 K": [297, 441, 253, 80], "900 K": [-97, 133, 288, 113]}, "seebeck_coefficient_with_scattering_by_density_of_states_microvolt_per_K": {"300 K": [488, 293, 120, 9], "600 K": [122, 378, 197, 35], "900 K": [-208, -19, 229, 64]}, "seebeck_coefficient_by_axis_microvolt_per_K": {"a": {"300 K": [585, 387, 194, 44], "600 K": [423, 456, 264, 85], "900 K": [86, 275, 298, 112]}, "b": {"300 K": [542, 345, 163, 44], "600 K": [146, 429, 247, 89], "900 K": [-220, 1, 285, 125]}, "c": {"300 K": [574, 377, 191, 27], "600 K": [591, 447, 251, 55], "900 K": [394, 416, 282, 84]}}, "conductivity_over_relaxation_time_1e18_per_ohm_m_s": {"300 K": [0.039, 0.39, 3.6, 21], "600 K": [0.045, 0.28, 2.6, 18], "900 K": [0.41, 0.42, 2.0, 14]}, "conductivity_over_relaxation_time_by_axis_1e18_per_ohm_m_s": {"a": {"300 K": [0.029, 0.29, 2.9, 19], "600 K": [0.035, 0.24, 2.3, 16], "900 K": [0.25, 0.31, 1.8, 13]}, "b": {"300 K": [0.064, 0.62, 5.4, 27], "600 K": [0.077, 0.4, 3.7, 24], "900 K": [0.85, 0.75, 2.9, 21]}, "c": {"300 K": [0.025, 0.25, 2.4, 16], "600 K": [0.025, 0.19, 1.8, 12], "900 K": [0.12, 0.2, 1.3, 9.0]}}, "undoped_seebeck_coefficient_microvolt_per_K": {"300 K": -234, "600 K": -148, "900 K": -123}, "undoped_seebeck_coefficient_with_scattering_by_density_of_states_microvolt_per_K": {"300 K": -432, "600 K": -286, "900 K": -225}, "undoped_seebeck_coefficient_by_axis_microvolt_per_K": {"a": {"300 K": -63, "600 K": 39, "900 K": 59}, "b": {"300 K": -441, "600 K": -302, "900 K": -240}, "c": {"300 K": 812, "600 K": 529, "900 K": 386}}, "undoped_conductivity_over_relaxation_time_1e18_per_ohm_m_s": {"300 K": 5.7e-05, "600 K": 0.04, "900 K": 0.41}, "undoped_conductivity_over_relaxation_time_by_axis_1e18_per_ohm_m_s": {"a": {"300 K": 3.6e-05, "600 K": 0.026, "900 K": 0.25}, "b": {"300 K": 0.00012, "600 K": 0.084, "900 K": 0.88}, "c": {"300 K": 1.8e-05, "600 K": 0.012, "900 K": 0.11}}, "undoped_carriers_of_each_sign_per_cm3": {"300 K": 570000000000000.0, "600 K": 5.4e+17, "900 K": 7.2e+18}, "fermi_level_below_the_valence_band_top_eV": {"300 K": [-0.1, -0.04, 0.03, 0.16], "600 K": [-0.26, -0.15, -0.03, 0.14], "900 K": [-0.31, -0.26, -0.11, 0.11]}, "conductivity_mass_in_electron_masses": {"300 K": [0.72, 0.72, 0.79, 1.4], "600 K": [1.0, 1.0, 1.1, 1.6], "900 K": [1.4, 1.4, 1.4, 1.9]}, "seebeck_mass_in_electron_masses": {"300 K": [1.7, 1.7, 1.7, 1.3], "600 K": [1.6, 1.6, 1.6, 1.4], "900 K": [1.6, 1.6, 1.5, 1.4]}, "highest_power_factor_over_relaxation_time_1e10_W_per_m_K2_s": {"300 K": 11, "600 K": 19, "900 K": 23}, "doping_at_that_power_factor_per_cm3": {"300 K": 1e+20, "600 K": 3e+20, "900 K": 4e+20}, "seebeck_coefficient_at_that_power_factor_microvolt_per_K": {"300 K": 161, "600 K": 179, "900 K": 183}, "gap_of_these_bands_eV": 0.58}, "ground_state": {"method": "r²SCAN+rVV10", "program": "dft", "energy_above_hull_meV_per_atom": 6, "magnetic_order": "none"}, "notes_on_the_results": {"notes": ["The undoped crystal's own electrons and holes change the coefficient by 10 μV/K or more up to 10¹⁸ per cm³ at 600 K and up to 10¹⁹ at 900 K, and the second set's often at heavier doping and lower temperature too. Those values, of which some even have their sign reversed, hang on the gap, and on giving electrons and holes the same relaxation time. r²SCAN usually makes a gap too narrow. HSE06 gives these bands a gap of 0.76 eV.", "The bands have a gap of 0.58 eV, against a gap of 0.71 eV without spin–orbit coupling.", "Within 0.3 eV of their top, the valence bands have maxima at a point near k = (0, 0.14, 0) (2 valleys), at a point near k = (0.29, 0, 0) (2 valleys, 0.02 eV lower), at a point near k = (0, 0.31, 0) (2 valleys, 0.10 eV lower), at the zone-boundary point k = (0.5, 0, 0.5) (one valley, 0.15 eV lower) and further off at other points. Here k is in the reciprocal axes of the conventional cell. Valleys with a barrier of under 15 meV between them count as one. Where two bands cross, the interpolation can make the crossing look like a valley.", "The sums count the calculated bands' states within 1.2 eV of the band edges, with BoltzTraP2's limit on the Fermi function's argument (fd._FD_XMAX) set to 60. For the second set, our script finds the mean squared velocity at each energy in bins of 0.005 meV, on up to eight randomly shifted k-meshes.", "BoltzTraP2 interpolated the bands from 311 k-points that symmetry leaves distinct, and misses further points near the edges by about 3 meV. The crystal's lattice planes lie up to 11.6 Å apart, so each k-point near a band edge was put on a line of 12 across the zone, at right angles to those planes. As a check, the sums were repeated with lines of half as many, and with a Fourier series that is smoother from one line to the next, each time with other random shifts. That changes the given tables of Seebeck coefficients and conductivities by 2% or less, with a coefficient's size taken as at least 86 μV/K and at most 500.", "The remaining notes are on the crystal's structure and ground state.", "The crystal lies 6 meV per atom above another structure of this formula, one from the Materials Project in space group I4/mcm."]}, "run_times": {"this_property": ["r²SCAN single point, 2 runs (12 atoms): 11 s (30 k-points) and 19 s (96 k-points) on 4 vCPUs (AMD EPYC).", "r²SCAN single point with band energies (12 atoms, 60 k-points, bands at 92 k-points): 23 s on 16 vCPUs (AMD EPYC).", "r²SCAN single point with band energies, 2 runs (12 atoms, 60 k-points): 19 s (bands at 10 k-points) and 31 s (bands at 25 k-points) on 4 vCPUs (AMD EPYC).", "r²SCAN+SOC single point with band energies, 4 runs (12 atoms, 40 k-points): from 46 s (bands at 26 k-points) to 92 s (bands at 92 k-points) on 16 vCPUs (Intel Xeon), summing to 4.9 min.", "r²SCAN+SOC single point with band energies (12 atoms, 40 k-points, bands at 154 k-points): 3.4 min on 16 vCPUs (Intel Xeon).", "BoltzTraP2, band interpolation and Boltzmann transport, 3 runs (12 atoms, 12 bands): from 9 s to 17 s (both of those: 311 irreducible k-points) on 4 vCPUs (Intel Xeon), summing to 36 s.", "BoltzTraP2, band interpolation and search for valleys (12 atoms, 12 bands, 163 irreducible k-points): 2 s on 4 vCPUs (AMD EPYC).", "Together these used 2.4 vCPU-hours."]}}